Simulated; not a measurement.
{"formula": "BeO", "space_group": "P6_3mc", "property": "the electronic and static permittivities, Born charges and optical vibrations at Γ", "method": {"name": "the dielectric response, starting from the crystal as relaxed in PBE+D3", "program": "our DFT code", "run_in": "PBE+D3", "as_run": ["Our DFT code calculated the response to a field and the vibrations at Γ by perturbation theory in PBE+D3, for the relaxed crystal."], "by_quantity": ["birefringence: PBE+D3, of the electrons alone, at long wavelengths; in size", "refractive index: PBE+D3, of the electrons alone, at long wavelengths"], "in_general": "Perturbation theory gives the electronic permittivity and, except in most magnets, the Born charges. Where it can't take the ground state's functional, another stands in. Harmonic vibrations give the ions' part. Against measurements, r²SCAN's electronic permittivity was typically 5% off (HSE06's 2%), at worst 31% high or 66% low, and the top frequency 3%. Across 120 crystals, r²SCAN's static permittivity was typically 4% off below 20, and 21% above. Our DFT code gives the electrons' response and force constants. A repeat uses VASP. Our own scripts take slopes where runs give only forces or Berry phases, impose symmetry and sum rules, find the modes, and apply Gonze and Lee's formulas."}, "notes": ["Our DFT code calculated the response to a field and the vibrations at Γ by perturbation theory in PBE+D3, for the relaxed crystal."], "values": {"electronic_permittivity": 3.09, "static_permittivity": 7.1, "refractive_index": 1.759, "birefringence": 0.018, "lowest_optical_vibration_at_Γ_in_cm⁻¹": 328, "highest_vibration_at_Γ_without_the_longitudinal_shift_in_cm⁻¹": 877, "highest_vibration_at_Γ_with_the_longitudinal_shift_in_cm⁻¹": 1090}, "structure": {"cell": {"a": 2.69, "c": 4.37}, "sites": [["Be", "2b", "1/3", "2/3", 0], ["O", "2b", "1/3", "2/3", 0.3777]], "relaxed_in": "PBE+D3", "starting_structure": "a measured one from the Crystallography Open Database"}, "notes_on_the_results": {"notes": ["Electronic permittivity ε∞, with the ions held: 3.07 in the plane of a and b and 3.14 along c, with a mean of 3.09. Well below the gap and above the vibrations, the mean gives a refractive index of 1.759, and the birefringence is 0.018, with the higher index for a field along c.", "Born charges in e, as means over directions: Be +1.81, O −1.81. For a shift and a field along c they are +1.85 and −1.85.", "Static permittivity, with the ions free and the cell held: 6.80 in the plane of a and b and 7.61 along c, with a mean of 7.07. Of the 3.98 that the ions add to the mean, 2.49 comes from the vibration at 732 cm⁻¹ (kinetic energy 64% Be and 36% O) and 1.49 from that at 691 cm⁻¹ (64% Be and 36% O). The polar vibrations' mean frequency, weighted by what each adds and taken over inverse squares, is 716 cm⁻¹.", "Optical vibrations at Γ, without the longitudinal shift, in cm⁻¹: 328 (×2), 691*, 695 (×2), 717, 732* (×2), 877. Those marked * are infrared-active. The lowest one's kinetic energy is 67% O and 33% Be, and the highest one's 96% Be. With the field that a long polar wave brings, the highest frequency in any direction is 1090 cm⁻¹, and that vibration's kinetic energy is 64% Be and 36% O."]}, "run_times": {"this_calculation": ["Our DFT code, PBE+D3 DFPT Γ-point phonons, permittivity and Born charges with their ground state (4 atoms, 486 k-points): 29 s on 4 vCPUs (Intel Xeon)."]}}